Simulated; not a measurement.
{"formula": "BaIr2In3", "space_group": "Cmcm", "property": "relaxed structure and formation energy", "method": {"name": "r²SCAN", "program": "our DFT code", "known_error": "On alloys and other crystals with few anions or none in our tests, it missed measured formation enthalpies by 0.05 eV per atom and volumes by 1.5% on average. Its competing phases and elements may have used any of our builds. Put on one zero, their energies agreed within 0.13 meV per atom in nine of ten, but about one magnetic run in fifty ended in another state."}, "notes": ["A learned potential took the relaxation's first steps, and DFT finished it. No distortion of lower symmetry was looked for, except any that an order of spins or orbitals brings, so the crystal may be unstable against one.", "The values with spin–orbit coupling rest on a further run, with no atom moved. All the others leave it out. In our tests on six compounds, our DFT code and VASP differed by 0.01 eV per atom on average in the coupling's effect on the formation energy.", "The hull is built from a list of measured and predicted phases of these elements, in the same method. Most of those were relaxed by a learned potential and then loosely by DFT, which in a few left the potential's cell as it was.", "In our tests the cohesive energies of 22 transition metals missed by 0.4 eV per atom on average, and a compound carries its elements' errors in proportion.", "The states at the Fermi level are averaged over about 0.1 eV.", "A label such as In1 counts that element's sites, in the structure's order.", "The formation energy is relative to bcc Ba, fcc Ir and tetragonal In.", "Our list of phases has no other structure of this formula, so none was compared."], "values": {"formation_energy_eV_per_atom": -0.41, "energy_above_hull_meV_per_atom": 5, "cohesive_energy_eV_per_atom": 4.32, "band_gap_eV": 0.0, "states_at_fermi_level_per_eV_per_atom": 0.45, "unenhanced_sommerfeld_coefficient_mJ_per_K2_per_mol_of_atoms": 1.07, "density_g_per_cm3": 10.17, "volume_Å3_per_atom": 23.57, "magnetic_order": "none", "formation_energy_with_spin_orbit_eV_per_atom": -0.399, "band_gap_with_spin_orbit_eV": 0.0, "states_at_fermi_level_with_spin_orbit_per_eV_per_atom": 0.48, "dimensions_of_bonding": 3, "is_polar": false, "nearest_neighbours_Å": {"Ir–In": 2.67, "Ba–In": 3.44}, "neighbours": {"Ba": "11 In at 3.44 to 3.93 Å, 4 Ir at 3.86 Å and 2 Ba at 3.91 Å", "Ir": "6 In (2 at 2.67, 2 at 2.72 and 2 at 2.80 Å), 2 Ir at 2.97 Å and 2 Ba at 3.86 Å", "In1": "4 Ir at 2.72 Å, 4 In (2 at 2.93 and 2 at 3.09 Å) and 3 Ba (1 at 3.44 and 2 at 3.93 Å)", "In2": "4 Ir (2 at 2.67 and 2 at 2.80 Å), 3 In (1 at 2.93 and 2 at 3.24 Å) and 4 Ba (1 at 3.56, 2 at 3.74 and 1 at 3.85 Å)"}, "lowest_mixture_of_other_formulas": [{"formula": "BaIr2In5", "space_group": "Immm", "share_of_atoms": 0.8, "formation_energy_eV_per_atom": -0.428, "structure_is_from": "Alexandria"}, {"formula": "BaIr2", "space_group": "P4_332", "share_of_atoms": 0.2, "formation_energy_eV_per_atom": -0.362, "structure_is_by_analogy": true}], "energy_above_that_mixture_meV_per_atom": 5}, "structure": {"cell": {"a": 11.135, "b": 8.557, "c": 5.936}, "sites": [["Ba", "4c", 0, 0.1483, 0.25], ["Ir", "8e", 0.2992, 0, 0], ["In", "4c", 0, 0.5501, 0.25], ["In", "8g", 0.196, 0.7778, 0.25]], "relaxed_in": "r²SCAN", "before_relaxation": {"source": "a calculated one from the Alexandria database", "space_group": "Cmcm", "cell": {"a": 11.052, "b": 8.726, "c": 5.978}, "sites": [["Ba", "4c", 0, 0.1446, 0.25], ["Ir", "8e", 0.2949, 0, 0], ["In", "4c", 0, 0.54, 0.25], ["In", "8g", 0.1939, 0.7761, 0.25]]}}, "notes_on_the_results": {"notes": ["The relaxed crystal is itself among the listed phases, one from Alexandria.", "No lower state came from starting with parallel or opposed spins."]}, "run_times": {"relaxation_and_ground_state": ["The learned potential PET-MAD, first guess at the structure, which DFT may not use (12 atoms): 14 s on 4 vCPUs (AMD EPYC).", "Our DFT code, r²SCAN single point, 8 runs (12 atoms): from 13 s (120 k-points, light settings) to 31 s (120 k-points, spin-polarised, light settings) on 4 vCPUs (AMD EPYC), summing to 3.0 min.", "Our DFT code, r²SCAN single point, 4 runs: from 9 s (24 atoms, 60 k-points, spin-polarised, light settings) to 17 s (24 atoms, 4×4×4 k-mesh, spin-polarised, light settings) on 16 vCPUs (AMD EPYC), summing to 49 s.", "Our DFT code, r²SCAN relaxation (12 atoms, 160 k-points, 6 steps): 17 s on 16 vCPUs (AMD EPYC).", "Our DFT code, r²SCAN single point with band energies (12 atoms, 180 k-points, bands at 137 k-points): 12 s on 16 vCPUs (AMD EPYC).", "Our DFT code, r²SCAN single point with density of states (12 atoms, 64 k-points, 512-point k-mesh for the density of states): 13 s on 16 vCPUs (AMD EPYC).", "Our DFT code, r²SCAN+SOC single point with density of states (12 atoms, 64 k-points, 512-point k-mesh for the density of states): 39 s on 16 vCPUs (AMD EPYC).", "Together these used 48 vCPU-minutes."]}}